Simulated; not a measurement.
{"formula": "C12H11CdN5O6", "space_group": "P-1", "property": "effective masses", "method": {"name": "r²SCAN+rVV10 without spin–orbit coupling or phonons, as the bare bands' conductivity masses, averaged over each edge's carriers at 300 K", "program": "The DFT code and BoltzTraP2 26.3.1"}, "notes": ["A carrier's mass is the harmonic mean over directions.", "The distance to the next band is the least at one k-point, among the states within 0.1 eV of the edge.", "A density-of-states mass gives the effective density of states at 300 K, and can lie under the conductivity mass where a band isn't parabolic.", "Values are capped at 50 mₑ. A heavier mass is only rough, and the interpolation's noise can make it far too light.", "Coordinates of k are in the reciprocal axes of the conventional cell.", "The remaining notes are on the crystal's structure and ground state.", "In a crystal of molecules, the gap in r²SCAN+rVV10 was typically 35 to 45% narrower than by G₀W₀ in our tests."], "caution": "Some of these results are doubtful; see the notes after them.", "values": {"electron_mass_mₑ": 25, "electron_masses_by_direction_mₑ": {"at 4° from [1−10]": 16, "along [110]": 20, "normal to the ab plane": "over 50"}, "electron_density_of_states_mass_mₑ": 14, "effective_density_of_conduction_states_at_300_K_per_cm3": 1.3e+21, "conduction_bottom_at": "near k = (0.56, 0.27, 0.11)", "distance_to_the_next_conduction_band_eV": 0.0, "hole_mass_mₑ": "over 50", "hole_masses_by_direction_mₑ": {"at 19° from [01−1]": "over 50", "at 11° from [111]": "over 50", "at 10° from the normal to the bc plane": "over 50"}, "hole_density_of_states_mass_mₑ": 19, "effective_density_of_valence_states_at_300_K_per_cm3": 2.1e+21, "valence_top_at": "zone-boundary point k = (0.5, 0.5, 0.5)", "distance_to_the_next_valence_band_eV": 0.02}, "structure": {"cell": {"a": 7.63, "b": 8.079, "c": 12.829, "alpha": 79.28, "beta": 77.9, "gamma": 68.95}, "sites": [["Cd", "2i", 0.1585, 0.1846, 0.2418], ["C", "2i", 0.0761, 0.4114, 0.7943], ["C", "2i", 0.1734, 0.6502, 0.4309], ["C", "2i", 0.1766, 0.7936, 0.3531], ["C", "2i", 0.1864, 0.2356, 0.7825], ["C", "2i", 0.1861, 0.5091, 0.6204], ["C", "2i", 0.1906, 0.659, 0.5356], ["C", "2i", 0.2164, 0.8113, 0.5568], ["C", "2i", 0.2217, 0.9469, 0.4739], ["C", "2i", 0.2982, 0.1965, 0.6839], ["C", "2i", 0.2975, 0.3349, 0.6016], ["C", "2i", 0.4351, 0.3149, 0.9473], ["C", "2i", 0.4612, 0.8492, 0.0975], ["O", "2i", 0.0222, 0.2803, 0.07], ["O", "2i", 0.0756, 0.9029, 0.8056], ["O", "2i", 0.1811, 0.8322, 0.9583], ["O", "2i", 0.3462, 0.3778, 0.1835], ["O", "2i", 0.3726, 0.2377, 0.3441], ["O", "2i", 0.4721, 0.5774, 0.7226], ["N", "2i", 0.0803, 0.818, 0.8999], ["N", "2i", 0.0752, 0.5464, 0.7153], ["N", "2i", 0.1991, 0.9402, 0.3742], ["N", "2i", 0.3802, 0.9809, 0.1343], ["N", "2i", 0.4187, 0.3474, 0.2682], ["H", "2i", 0.0146, 0.5544, 0.1304], ["H", "2i", 0.1584, 0.7931, 0.2716], ["H", "2i", 0.1545, 0.534, 0.4106], ["H", "2i", 0.1822, 0.132, 0.8489], ["H", "2i", 0.2351, 0.8221, 0.6363], ["H", "2i", 0.2422, 0.0669, 0.4872], ["H", "2i", 0.2907, 0.3168, 0.9807], ["H", "2i", 0.3835, 0.3108, 0.5236], ["H", "2i", 0.386, 0.06, 0.672], ["H", "2i", 0.432, 0.4265, 0.884], ["H", "2i", 0.5054, 0.3235, 0.0108]], "relaxed_in": "r²SCAN+rVV10", "starting_structure": "a measured one from the Crystallography Open Database"}, "ground_state": {"method": "r²SCAN+rVV10", "program": "dft", "energy_above_hull_meV_per_atom": 439, "magnetic_order": "none"}, "notes_on_the_results": {"notes": ["Electrons, whose edge lies at a point near k = (0.56, 0.27, 0.11): 15.7 mₑ at 4° from [1−10], 19.6 along [110] and 260 normal to the ab plane, with a harmonic mean of 25.3. Their density-of-states mass, with all bands and valleys, is 13.7 mₑ. At the edge's own wavevector, the next band lies 0.12 eV higher. Among the states within 0.1 eV of the edge, that vertical distance falls to zero.", "The valence band comes within 0.02 eV of its top at a point near k = (0.56, 0.27, 0.11) too.", "Holes, whose edge lies at the zone-boundary point k = (0.5, 0.5, 0.5): 75 mₑ at 19° from [01−1], 190 at 11° from [111] and 1000 at 10° from the normal to the bc plane, with a harmonic mean of 150. Their band comes within 0.02 eV of that edge at a point near k = (0.56, 0.27, 0.11), where the gap counts as direct. Their density-of-states mass, with all bands and valleys, is 18.9 mₑ. At the edge's own wavevector, the next band lies 0.05 eV lower. Among the states within 0.1 eV of the edge, that vertical distance falls to about 0.02 eV.", "HSE06 puts the conduction bottom at zone-boundary point k = (0.5, 0.5, 0), so the electrons' masses may differ from these.", "HSE06 puts the valence top at zone-boundary point k = (0.5, 0.5, 0), so the holes' masses may differ from these."], "on_the_method": {"known_error": "We have no test on crystals of molecules or on bands as narrow as its electrons' and holes', whose masses depend strongly on the functional, and whose real carriers often hop as small polarons."}}, "run_times": {"this_property": ["r²SCAN+rVV10 single point with band energies, 6 runs (70 atoms, 18 k-points): from 15 s (bands at 1 k-point) to 2.0 min (bands at 320 k-points) on 16 vCPUs, summing to 6.0 min.", "BoltzTraP2, band interpolation and Boltzmann transport (70 atoms, 6 bands, 224 irreducible k-points): 3 s on 4 vCPUs (Intel Xeon).", "Together these used 97 vCPU-minutes."]}}